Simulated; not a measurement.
{"formula": "HgGaSeBr", "space_group": "P3m1", "property": "band gap", "method": {"name": "HSE06, without phonons or spin–orbit coupling, but for the values that name the coupling", "program": "dft", "known_error": "In our tests on 150 semiconductors to which it gave 1 to 4 eV, HSE06 missed the measured gap by 0.3 eV on average, and was up to about 1 eV too narrow in ionic ones."}, "notes": ["HSE06's band edges were sought on its k-mesh, at points where the ground state's bands lie at or near their edges, and where its own levels pointed to a narrower gap. So a place that symmetry doesn't fix is usually taken from those bands, and is only rough.", "The change that spin–orbit coupling makes to the gap is from HSE06 made self-consistent with it.", "Coordinates of k are in the reciprocal axes of the conventional cell."], "caution": "The crystal's structure or ground state is in some doubt; see the notes after the results.", "structure": {"cell": {"a": 3.778, "c": 9.298}, "sites": [["Hg", "1a", 0, 0, 0], ["Ga", "1b", "1/3", "2/3", 0.4458], ["Se", "1c", "2/3", "1/3", 0.3266], ["Br", "1b", "1/3", "2/3", 0.6902]], "relaxed_in": "r²SCAN+rVV10", "starting_structure": "a calculated one from the Alexandria database"}, "values": {"band_gap_eV": 1.55, "gap_type": "indirect", "valence_top_at": "near k = (0.33, 0.33, 0.5)", "conduction_bottom_at": "A", "least_direct_gap_eV": 2.38, "least_direct_gap_at": "M", "band_gap_with_spin_orbit_eV": 1.54, "least_direct_gap_with_spin_orbit_eV": 2.36}, "ground_state": {"method": "r²SCAN+rVV10", "program": "dft", "energy_above_hull_meV_per_atom": 69, "band_gap_eV": 1.34, "band_gap_with_spin_orbit_eV": 1.33, "magnetic_order": "none"}, "notes_on_the_results": {"notes": ["The remaining notes are on the crystal's structure and ground state.", "The crystal's relaxation moved far from the starting structure.", "The crystal's relaxation began in space group Cm with 4 atoms in the primitive cell, and ended within 0.03 Å of the higher symmetry of space group P3m1."]}, "run_times": {"this_property": ["HSE06 single point with band energies, 2 runs (4 atoms): 9 s (30 k-points, bands at 3 k-points) and 29 s (144 k-points, bands at 5 k-points) on 16 vCPUs.", "HSE06+SOC single point with band energies (4 atoms, 30 k-points, bands at 3 k-points): 52 s on 16 vCPUs (Intel Xeon).", "Together these used 24 vCPU-minutes."]}}